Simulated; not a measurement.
{"formula": "Sr3PuN4", "space_group": "Fmm2", "property": "magnetic ground state among collinear orders", "method": {"name": "r²SCAN", "program": "dft", "known_error": "On compounds of Ce, Yb and the actinides in our tests, it told rightly whether a magnet has a net moment or is an antiferromagnet in 29 of 41, and gave moments to 30 of 43 that have no magnetic order."}, "notes": ["The moments are spins alone, and a site's is that within a sphere whose radius is about 0.4 of its atom's shortest bond.", "A label such as N1 counts that element's sites, in the structure's order.", "The values with spin–orbit coupling rest on a further run, with no atom moved and the spins started along c. All the others leave it out. A small change in an actinide's spin doesn't show that the coupling matters little.", "A partly filled 5f shell has several states in r²SCAN, and a calculation can end in one that is up to 0.1 eV per atom above the lowest, with another gap and another ranking of the magnetic orders.", "The moments on plutonium are the spins alone, without the orbital moment, which opposes the spin and is usually as large or larger. The real moments on plutonium, and their order, may be quite different, or they may vanish.", "r²SCAN puts the filled 5f levels of plutonium too high and the empty ones too low, so the real gap may be much wider than r²SCAN's.", "With spin–orbit coupling a gap in r²SCAN is usually too narrow, so it needn't be nearer the real one than the gap without."], "caution": "Some of these results are doubtful; see the notes after them.", "values": {"magnetic_order": "ferromagnetic", "kind_of_order_is_decided_in_this_method": true, "net_moment_μB_per_formula_unit": 2.0, "magnetisation_T": 0.17, "site_moments_μB": {"Pu": 2.1, "N1": -0.16, "N2": -0.14}, "with_spin_orbit": {"sizes_of_spin_moments_μB": {"Pu": 1.88, "N": 0.13}, "net_spin_moment_μB_per_formula_unit": 1.86}, "without_it_on_the_same_k_points": {"sizes_of_spin_moments_μB": {"Pu": 2.1, "N": 0.15}, "net_spin_moment_μB_per_formula_unit": 2.0}, "list_of_orders": [{"order": "parallel spins", "energy_meV_per_magnetic_atom": 0}, {"order": "spins opposed in none of the Pu–Pu pairs at 5.24 Å, all at 6.29 Å and all at 6.32 Å", "energy_meV_per_magnetic_atom": 2.0}, {"order": "spins opposed in 1/4 of the Pu–Pu pairs at 5.24 Å, 3/4 at 6.29 Å and 3/4 at 6.32 Å", "energy_meV_per_magnetic_atom": 3.2}, {"order": "spins opposed in half of the Pu–Pu pairs at 5.24 Å, half at 6.29 Å and none at 6.32 Å", "energy_meV_per_magnetic_atom": 4.0}, {"order": "spins opposed in all of the Pu–Pu pairs at 5.24 Å, none at 6.29 Å and all at 6.32 Å", "energy_meV_per_magnetic_atom": 10.2}]}, "structure": {"cell": {"a": 7.369, "b": 10.206, "c": 7.447}, "sites": [["Sr", "4a", 0, 0, 0], ["Sr", "8b", 0.25, 0.25, 0.2448], ["Pu", "4a", 0, 0, 0.481], ["N", "8c", 0, 0.1927, 0.4957], ["N", "8d", 0.2216, 0, 0.2856]], "relaxed_in": "r²SCAN", "starting_structure": "a calculated one, made by putting other elements into a structure from the Materials Project or the Crystallography Open Database and relaxing it with the learned potential PET-OMat"}, "ground_state": {"method": "r²SCAN", "program": "dft", "energy_above_hull_meV_per_atom": 3}, "notes_on_the_results": {"notes": ["By their coarse meshes of k-points, the list's energies can be several meV off.", "This is the lowest state found from eight collinear starts. The list's distances and energies, per Pu, are from rougher runs with fewer k-points, on the structure relaxed from parallel spins. With the full k-points, and relaxed only where that promised a gain, the best other state lies 2.0 meV per Pu higher. The list leaves out further states, from +4.3 up."]}}